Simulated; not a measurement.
{"formula": "Sr3CaAg", "space_group": "Cm", "property": "relaxed structure and formation energy", "method": {"name": "r²SCAN", "program": "dft", "known_error": "On alloys and other crystals with few anions or none in our tests, it missed measured formation enthalpies by 0.05 eV per atom and volumes by 1.5% on average. Its competing phases and elements may have used any of our builds. Put on one zero, their energies agreed within 0.13 meV per atom in nine of ten, but about one magnetic run in fifty ended in another state."}, "notes": ["A learned potential took the relaxation's first steps, and DFT finished it. No distortion of lower symmetry was looked for, except any that an order of spins or orbitals brings, so the crystal may be unstable against one.", "The hull is built from a list of measured and predicted phases of these elements, in the same method. Most of those were relaxed by a learned potential and then loosely by DFT, which in a few left the potential's cell as it was.", "In our tests the cohesive energies of 22 transition metals missed by 0.4 eV per atom on average, and a compound carries its elements' errors in proportion.", "The states at the Fermi level are averaged over about 0.1 eV.", "A label such as Sr1 counts that element's sites, in the structure's order.", "The formation energy is relative to fcc Sr (ferromagnetic in r²SCAN, unlike the real metal; the moments lower that metal by about 8 meV per Sr atom), fcc Ca and fcc Ag.", "Our list of phases has no other structure of this formula, so none was compared.", "r²SCAN can give a metal moments that are too large, or that the real one lacks, and can choose the wrong order."], "caution": "Some of these results are doubtful; see the notes after them.", "structure": {"cell": {"a": 13.991, "b": 4.302, "c": 16.069, "beta": 115.4}, "sites": [["Sr", "2a", 0, 0, 0], ["Sr", "2a", -0.0008, 0, 0.3848], ["Sr", "2a", 0.2127, 0, 0.8522], ["Sr", "2a", 0.3294, 0, 0.1307], ["Sr", "2a", 0.6657, 0, 0.2581], ["Sr", "2a", 0.6744, 0, 0.6213], ["Ca", "2a", 0.3414, 0, 0.5033], ["Ca", "2a", 0.4561, 0, 0.7655], ["Ag", "2a", -0.0033, 0, 0.6375], ["Ag", "2a", 0.6626, 0, 0.9795]], "relaxed_in": "r²SCAN", "before_relaxation": {"source": "a calculated one from the Alexandria database", "space_group": "Cm", "cell": {"a": 13.928, "b": 4.45, "c": 15.041, "beta": 113.87}, "sites": [["Sr", "2a", 0, 0, 0], ["Sr", "2a", 0.016, 0, 0.3905], ["Sr", "2a", 0.219, 0, 0.856], ["Sr", "2a", 0.3427, 0, 0.1437], ["Sr", "2a", 0.6727, 0, 0.2541], ["Sr", "2a", 0.6959, 0, 0.6231], ["Ca", "2a", 0.3501, 0, 0.4924], ["Ca", "2a", 0.4691, 0, 0.7631], ["Ag", "2a", 0.0085, 0, 0.626], ["Ag", "2a", 0.6733, 0, 0.9977]]}}, "values": {"formation_energy_eV_per_atom": -0.116, "energy_above_hull_meV_per_atom": 14, "cohesive_energy_eV_per_atom": 2.18, "band_gap_eV": 0.0, "states_at_fermi_level_per_eV_per_atom": 0.91, "unenhanced_sommerfeld_coefficient_mJ_per_K2_per_mol_of_atoms": 2.15, "density_g_per_cm3": 3.12, "volume_Å3_per_atom": 43.69, "magnetic_order": "ferromagnetic", "kind_of_order_is_decided_in_this_method": false, "net_moment_μB_per_formula_unit": 0.25, "dimensions_of_bonding": 3, "is_polar": true, "nearest_neighbours_Å": {"Ca–Ag": 3.16, "Sr–Ag": 3.25, "Sr–Sr": 4.05}, "neighbours": {"Sr1": "2 Ag at 3.25 Å (83° apart), 2 Ca at 4.15 Å and 9 Sr at 4.16 to 4.36 Å", "Sr2": "1 Ag at 4.08 Å, 3 Ca (2 at 4.09 and 1 at 4.33 Å) and 9 Sr at 4.13 to 4.31 Å", "Sr3": "3 Ag (2 at 3.25 and 1 at 3.48 Å), 3 Ca (2 at 3.89 and 1 at 4.20 Å) and 3 Sr (1 at 4.05 and 2 at 4.12 Å)", "Sr4": "2 Ag at 3.33 Å (80° apart) and 11 Sr at 4.05 to 4.36 Å", "Sr5": "10 Sr at 4.22 to 4.35 Å and 2 Ca at 4.23 Å", "Sr6": "2 Ag at 3.38 Å (79° apart), 6 Sr (2 at 4.12, 2 at 4.13 and 2 at 4.30 Å) and 5 Ca (2 at 4.18 and 3 at 4.21 Å)", "Ca1": "2 Ag at 3.16 Å (86° apart), 1 Ca at 3.81 Å and 8 Sr at 4.09 to 4.33 Å [2 more Ca at 4.30 Å]", "Ca2": "3 Ag (2 at 3.19 and 1 at 3.41 Å), 1 Ca at 3.81 Å and 7 Sr at 3.89 to 4.21 Å", "Ag1": "4 Ca (2 at 3.16 and 2 at 3.19 Å) and 4 Sr (2 at 3.38, 1 at 3.48 and 1 at 4.08 Å)", "Ag2": "6 Sr (4 at 3.25 and 2 at 3.33 Å) and 1 Ca at 3.41 Å"}, "lowest_mixture_of_other_formulas": [{"formula": "Sr", "share_of_atoms": 0.527}, {"formula": "Sr2Ca3Ag4", "space_group": "P2_1/c", "share_of_atoms": 0.327, "formation_energy_eV_per_atom": -0.283, "structure_is_from": "Alexandria"}, {"formula": "Ca5Ag3", "space_group": "I4/mcm", "share_of_atoms": 0.145, "formation_energy_eV_per_atom": -0.257, "structure_is_from": "the Materials Project"}], "energy_above_that_mixture_meV_per_atom": 14}, "notes_on_the_results": {"notes": ["The magnetic order is undecided, since no order with opposed spins was tried."]}, "run_times": {"relaxation_and_ground_state": ["The learned potential PET-MAD, first guess at the structure, which DFT may not use (10 atoms): 17 s on 4 vCPUs (AMD EPYC).", "r²SCAN single point, 2 runs (10 atoms): 27 s (108 k-points, light settings) and 94 s (25 k-points, spin-polarised) on 4 vCPUs (AMD EPYC).", "r²SCAN single point, 2 runs (10 atoms, 108 k-points, spin-polarised, light settings): 55 to 62 s each on 16 vCPUs (AMD EPYC).", "r²SCAN relaxation, 4 runs (10 atoms): from 44 s (240 k-points, 5 steps) to 3.5 min (135 k-points, spin-polarised, 7 steps) on 16 vCPUs, summing to 8.1 min.", "r²SCAN single point with band energies (10 atoms, 216 k-points, bands at 152 k-points, spin-polarised): 3.1 min on 16 vCPUs (AMD EPYC).", "Together these used 3.7 vCPU-hours."]}}